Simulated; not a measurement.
{"material": "amorphous Ba₀.₇Si₀.₃O₀.₉₅N₀.₂₄ on GaN", "family": "amorphous insulators on GaN and silicon carbide", "design": {"channel": "GaN", "host": "Ba", "guest": "Si", "share": 0.3, "nitrogen": 0.2}, "what": "one periodic stack of amorphous Ba₀.₇Si₀.₃O₀.₉₅N₀.₂₄ and GaN(0001), with two interfaces", "formula": "Ba35Ga120H18N134O53Si15", "method": "Quenched from the melt with the learned potential PET-MAD, and partly relaxed in r²SCAN with the channel's inner planes held. The barriers use this stack's line-up, HSE06 edges for the channel, and dielectric-dependent PBE0 edges for the vibrating glass. The channel is two mirrored halves, whose backs are capped with hydrogen and face each other across a gap.", "check_against_measurements": {"summary": "Barriers for holes were compared with 18 photoemission values from three groups, mostly of simple oxides on GaN. A change of insulator within one group's values was 0.63 eV off, against 1.03 eV for predicting no change, but among the metal oxides alone it was hardly better than predicting no change. Barriers for electrons failed the same check (1.6 eV off, no better than no change), and oxynitrides, the interface's own dipole and the other properties are unchecked.", "properties": {"barrier for holes": {"bar": "missed, with an error in a change of 0.63 eV, where 0.5 was allowed and predicting no change gives 1.03", "least_change_taken_as_resolved": "0.65 eV"}}, "failed": {"barrier for electrons": "an error in a change of 1.63 eV, against a bar of 0.50 and 1.60 for predicting no change"}}, "known_limit": "Against 12 measured cases on GaN and SiC, ten of this method's conduction edges were within about 0.8 eV, as often high as low. MgO's was about 3 eV too low, and that of an oxide of Al and Ti 1.5 eV too high. So a change in the barrier for electrons between insulators was no better than predicting none.", "caveats": ["By our own rule, a cell is partly crystallised if its cations' strongest Bragg peak is over half a perfect crystal's. Glassy ones have 0.15 to 0.4 of it, and some lie between.", "The hybrid's gaps of these glasses can miss those of real films by about 2 eV either way. Silica's is 9.9 eV against a measured 8.9 (Afanas'ev and Stesmans, 2000), and MgO's barriers on GaN are 2.3 eV for holes and 0.1 for electrons, against a measured 1.2 and 2.8 (Supardan and colleagues, 2019)."], "quench_ps": 13.8, "partly_crystallised": false, "strongest_bragg_peak_of_the_cations": 0.174, "barriers_ev": {"electrons": 0.507, "holes": 0.254}, "r2scan_gap_at_one_k_point_ev": 1.274, "largest_force_left_ev_angstrom": 0.26, "structure_from_learned_potential": {"lattice_angstrom": [[9.567, 5.524, 0.0], [-9.567, 5.524, 0.0], [0.0, 0.0, 52.456]], "sites_fractional": [["Ga", 0.0173, 0.4992, 0.5352], ["Ga", 0.1705, 0.8355, 0.5374], ["Ga", 0.0006, 0.0072, 0.5394], ["Ga", 0.1627, 0.3514, 0.5334], ["Ga", 0.3135, 0.6454, 0.53], ["Ga", 0.3384, 0.174, 0.5382], ["Ga", 0.4969, 0.5018, 0.5367], ["Ga", 0.662, 0.8317, 0.5336], ["Ga", 0.5003, 0.0007, 0.5368], ["Ga", 0.6711, 0.334, 0.533], ["Ga", 0.8287, 0.6662, 0.5357], ["Ga", 0.8301, 0.1657, 0.5335], ["N", 0.1634, 0.6731, 0.5208], ["N", 0.3335, 0.0049, 0.5244], ["N", 0.1676, 0.1758, 0.5258], ["N", 0.3373, 0.4957, 0.5196], ["N", 0.4888, 0.8248, 0.5237], ["N", 0.5033, 0.3377, 0.5236], ["N", 0.6654, 0.6658, 0.5222], ["N", 0.8325, 0.9986, 0.5236], ["N", 0.6637, 0.1636, 0.5213], ["N", 0.8436, 0.5049, 0.5245], ["N", 0.0001, 0.8375, 0.5259], ["N", 0.9905, 0.3273, 0.5201], ["Ga", 0.1652, 0.6681, 0.4844], ["Ga", 0.3335, 0.0009, 0.4867], ["Ga", 0.167, 0.1676, 0.487], ["Ga", 0.3347, 0.4988, 0.4837], ["Ga", 0.499, 0.8334, 0.4857], ["Ga", 0.4994, 0.3337, 0.4861], ["Ga", 0.6661, 0.6657, 0.4854], ["Ga", 0.8345, 0.0002, 0.4859], ["Ga", 0.6662, 0.1659, 0.4849], ["Ga", 0.8357, 0.5013, 0.4861], ["Ga", 0.0004, 0.8344, 0.4871], ["Ga", 0.9986, 0.3326, 0.4841], ["N", 0.0, 0.5, 0.4732], ["N", 0.1667, 0.8333, 0.4732], ["N", 0.0, 0.0, 0.4732], ["N", 0.1667, 0.3333, 0.4732], ["N", 0.3333, 0.6667, 0.4732], ["N", 0.3333, 0.1667, 0.4732], ["N", 0.5, 0.5, 0.4732], ["N", 0.6667, 0.8333, 0.4732], ["N", 0.5, 0.0, 0.4732], ["N", 0.6667, 0.3333, 0.4732], ["N", 0.8333, 0.6667, 0.4732], ["N", 0.8333, 0.1667, 0.4732], ["Ga", 0.0, 0.5, 0.4359], ["Ga", 0.1667, 0.8333, 0.4359], ["Ga", 0.0, 0.0, 0.4359], ["Ga", 0.1667, 0.3333, 0.4359], ["Ga", 0.3333, 0.6667, 0.4359], ["Ga", 0.3333, 0.1667, 0.4359], ["Ga", 0.5, 0.5, 0.4359], ["Ga", 0.6667, 0.8333, 0.4359], ["Ga", 0.5, 0.0, 0.4359], ["Ga", 0.6667, 0.3333, 0.4359], ["Ga", 0.8333, 0.6667, 0.4359], ["Ga", 0.8333, 0.1667, 0.4359], ["N", 0.1667, 0.6667, 0.4237], ["N", 0.3333, 1.0, 0.4237], ["N", 0.1667, 0.1667, 0.4237], ["N", 0.3333, 0.5, 0.4237], ["N", 0.5, 0.8333, 0.4237], ["N", 0.5, 0.3333, 0.4237], ["N", 0.6667, 0.6667, 0.4237], ["N", 0.8333, 1.0, 0.4237], ["N", 0.6667, 0.1667, 0.4237], ["N", 0.8333, 0.5, 0.4237], ["N", 0.0, 0.8333, 0.4237], ["N", 1.0, 0.3333, 0.4237], ["Ga", 0.1667, 0.6667, 0.3863], ["Ga", 0.3333, 1.0, 0.3863], ["Ga", 0.1667, 0.1667, 0.3863], ["Ga", 0.3333, 0.5, 0.3863], ["Ga", 0.5, 0.8333, 0.3863], ["Ga", 0.5, 0.3333, 0.3863], ["Ga", 0.6667, 0.6667, 0.3863], ["Ga", 0.8333, 1.0, 0.3863], ["Ga", 0.6667, 0.1667, 0.3863], ["Ga", 0.8333, 0.5, 0.3863], ["Ga", 0.0, 0.8333, 0.3863], ["Ga", 1.0, 0.3333, 0.3863], ["N", 0.0, 0.5, 0.3741], ["N", 0.1667, 0.8333, 0.3741], ["N", 0.0, 0.0, 0.3741], ["N", 0.1667, 0.3333, 0.3741], ["N", 0.3333, 0.6667, 0.3741], ["N", 0.3333, 0.1667, 0.3741], ["N", 0.5, 0.5, 0.3741], ["N", 0.6667, 0.8333, 0.3741], ["N", 0.5, 0.0, 0.3741], ["N", 0.6667, 0.3333, 0.3741], ["N", 0.8333, 0.6667, 0.3741], ["N", 0.8333, 0.1667, 0.3741], ["Ga", 0.0, 0.5, 0.3368], ["Ga", 0.1667, 0.8333, 0.3368], ["Ga", 0.0, 0.0, 0.3368], ["Ga", 0.1667, 0.3333, 0.3368], ["Ga", 0.3333, 0.6667, 0.3368], ["Ga", 0.3333, 0.1667, 0.3368], ["Ga", 0.5, 0.5, 0.3368], ["Ga", 0.6667, 0.8333, 0.3368], ["Ga", 0.5, 0.0, 0.3368], ["Ga", 0.6667, 0.3333, 0.3368], ["Ga", 0.8333, 0.6667, 0.3368], ["Ga", 0.8333, 0.1667, 0.3368], ["N", 0.1667, 0.6667, 0.3246], ["N", 0.3333, 1.0, 0.3246], ["N", 0.1667, 0.1667, 0.3246], ["N", 0.3333, 0.5, 0.3246], ["N", 0.5, 0.8333, 0.3246], ["N", 0.5, 0.3333, 0.3246], ["N", 0.6667, 0.6667, 0.3246], ["N", 0.8333, 1.0, 0.3246], ["N", 0.6667, 0.1667, 0.3246], ["N", 0.8333, 0.5, 0.3246], ["N", 0.0, 0.8333, 0.3246], ["N", 1.0, 0.3333, 0.3246], ["H", 0.3333, 1.0, 0.3052], ["H", 0.1667, 0.1667, 0.3052], ["H", 0.3333, 0.5, 0.3052], ["H", 0.5, 0.8333, 0.3052], ["H", 0.6667, 0.6667, 0.3052], ["H", 0.6667, 0.1667, 0.3052], ["H", 0.8333, 0.5, 0.3052], ["H", 0.0, 0.8333, 0.3052], ["H", 1.0, 0.3333, 0.3052], ["Ga", 0.9958, 0.5006, 0.9995], ["Ga", 0.17, 0.8368, 0.007], ["Ga", 0.9913, 0.9952, 0.9987], ["Ga", 0.165, 0.3364, 0.9991], ["Ga", 0.3336, 0.6635, 0.0001], ["Ga", 0.3227, 0.1573, 0.9946], ["Ga", 0.4928, 0.4939, 0.9986], ["Ga", 0.6644, 0.8325, 0.0094], ["Ga", 0.5102, 0.0019, 0.9965], ["Ga", 0.6615, 0.3276, 0.0011], ["Ga", 0.8221, 0.6586, 0.9995], ["Ga", 0.8347, 0.1725, 0.9987], ["N", 0.1661, 0.6662, 0.0117], ["N", 0.3401, 0.0016, 0.0111], ["N", 0.1601, 0.1637, 0.0104], ["N", 0.3301, 0.4985, 0.0133], ["N", 0.4954, 0.8317, 0.0127], ["N", 0.4906, 0.3248, 0.0109], ["N", 0.661, 0.6625, 0.0133], ["N", 0.8312, 0.0036, 0.0129], ["N", 0.6678, 0.1651, 0.0132], ["N", 0.8299, 0.4979, 0.0123], ["N", 0.9968, 0.8292, 0.0116], ["N", 0.9997, 0.3366, 0.0125], ["Ga", 0.1663, 0.6643, 0.05], ["Ga", 0.3378, 0.0042, 0.0492], ["Ga", 0.1673, 0.1673, 0.0481], ["Ga", 0.333, 0.4991, 0.0496], ["Ga", 0.4965, 0.8338, 0.0503], ["Ga", 0.498, 0.3316, 0.0484], ["Ga", 0.6654, 0.6629, 0.0505], ["Ga", 0.8361, 0.0041, 0.0504], ["Ga", 0.6674, 0.1664, 0.0494], ["Ga", 0.8329, 0.4989, 0.0494], ["Ga", 0.9977, 0.8329, 0.0498], ["Ga", 0.0003, 0.3335, 0.0493], ["N", 0.0, 0.5, 0.0617], ["N", 0.1667, 0.8333, 0.0617], ["N", 0.0, 0.0, 0.0617], ["N", 0.1667, 0.3333, 0.0617], ["N", 0.3333, 0.6667, 0.0617], ["N", 0.3333, 0.1667, 0.0617], ["N", 0.5, 0.5, 0.0617], ["N", 0.6667, 0.8333, 0.0617], ["N", 0.5, 0.0, 0.0617], ["N", 0.6667, 0.3333, 0.0617], ["N", 0.8333, 0.6667, 0.0617], ["N", 0.8333, 0.1667, 0.0617], ["Ga", 0.0, 0.5, 0.099], ["Ga", 0.1667, 0.8333, 0.099], ["Ga", 0.0, 0.0, 0.099], ["Ga", 0.1667, 0.3333, 0.099], ["Ga", 0.3333, 0.6667, 0.099], ["Ga", 0.3333, 0.1667, 0.099], ["Ga", 0.5, 0.5, 0.099], ["Ga", 0.6667, 0.8333, 0.099], ["Ga", 0.5, 0.0, 0.099], ["Ga", 0.6667, 0.3333, 0.099], ["Ga", 0.8333, 0.6667, 0.099], ["Ga", 0.8333, 0.1667, 0.099], ["N", 0.1667, 0.6667, 0.1112], ["N", 0.3333, 1.0, 0.1112], ["N", 0.1667, 0.1667, 0.1112], ["N", 0.3333, 0.5, 0.1112], ["N", 0.5, 0.8333, 0.1112], ["N", 0.5, 0.3333, 0.1112], ["N", 0.6667, 0.6667, 0.1112], ["N", 0.8333, 1.0, 0.1112], ["N", 0.6667, 0.1667, 0.1112], ["N", 0.8333, 0.5, 0.1112], ["N", 0.0, 0.8333, 0.1112], ["N", 1.0, 0.3333, 0.1112], ["Ga", 0.1667, 0.6667, 0.1485], ["Ga", 0.3333, 1.0, 0.1485], ["Ga", 0.1667, 0.1667, 0.1485], ["Ga", 0.3333, 0.5, 0.1485], ["Ga", 0.5, 0.8333, 0.1485], ["Ga", 0.5, 0.3333, 0.1485], ["Ga", 0.6667, 0.6667, 0.1485], ["Ga", 0.8333, 1.0, 0.1485], ["Ga", 0.6667, 0.1667, 0.1485], ["Ga", 0.8333, 0.5, 0.1485], ["Ga", 0.0, 0.8333, 0.1485], ["Ga", 1.0, 0.3333, 0.1485], ["N", 0.0, 0.5, 0.1607], ["N", 0.1667, 0.8333, 0.1607], ["N", 0.0, 0.0, 0.1607], ["N", 0.1667, 0.3333, 0.1607], ["N", 0.3333, 0.6667, 0.1607], ["N", 0.3333, 0.1667, 0.1607], ["N", 0.5, 0.5, 0.1607], ["N", 0.6667, 0.8333, 0.1607], ["N", 0.5, 0.0, 0.1607], ["N", 0.6667, 0.3333, 0.1607], ["N", 0.8333, 0.6667, 0.1607], ["N", 0.8333, 0.1667, 0.1607], ["Ga", 0.0, 0.5, 0.198], ["Ga", 0.1667, 0.8333, 0.198], ["Ga", 0.0, 0.0, 0.198], ["Ga", 0.1667, 0.3333, 0.198], ["Ga", 0.3333, 0.6667, 0.198], ["Ga", 0.3333, 0.1667, 0.198], ["Ga", 0.5, 0.5, 0.198], ["Ga", 0.6667, 0.8333, 0.198], ["Ga", 0.5, 0.0, 0.198], ["Ga", 0.6667, 0.3333, 0.198], ["Ga", 0.8333, 0.6667, 0.198], ["Ga", 0.8333, 0.1667, 0.198], ["N", 0.1667, 0.6667, 0.2102], ["N", 0.3333, 1.0, 0.2102], ["N", 0.1667, 0.1667, 0.2102], ["N", 0.3333, 0.5, 0.2102], ["N", 0.5, 0.8333, 0.2102], ["N", 0.5, 0.3333, 0.2102], ["N", 0.6667, 0.6667, 0.2102], ["N", 0.8333, 1.0, 0.2102], ["N", 0.6667, 0.1667, 0.2102], ["N", 0.8333, 0.5, 0.2102], ["N", 0.0, 0.8333, 0.2102], ["N", 1.0, 0.3333, 0.2102], ["H", 0.3333, 1.0, 0.2297], ["H", 0.1667, 0.1667, 0.2297], ["H", 0.3333, 0.5, 0.2297], ["H", 0.5, 0.8333, 0.2297], ["H", 0.6667, 0.6667, 0.2297], ["H", 0.6667, 0.1667, 0.2297], ["H", 0.8333, 0.5, 0.2297], ["H", 0.0, 0.8333, 0.2297], ["H", 1.0, 0.3333, 0.2297], ["Ba", 0.9977, 0.8198, 0.5998], ["Si", 0.6812, 0.1748, 0.5801], ["Si", 0.5908, 0.5903, 0.7937], ["O", 0.4596, 0.2356, 0.6416], ["Ba", 0.6319, 0.4585, 0.9338], ["O", 0.1992, 0.8064, 0.6349], ["Si", 0.6556, 0.1466, 0.834], ["Ba", 0.2845, 0.3697, 0.8858], ["Ba", 0.5064, 0.4646, 0.712], ["Si", 0.1883, 0.9856, 0.7816], ["O", 0.4351, 0.2737, 0.8854], ["O", 0.9945, 0.5502, 0.6473], ["Si", 0.6418, 0.6719, 0.5809], ["O", 0.7802, 0.655, 0.5718], ["O", 0.0213, 0.3742, 0.9211], ["O", 0.7232, 0.7497, 0.7932], ["Ba", 0.2043, 0.2798, 0.5916], ["O", 0.8571, 0.831, 0.8612], ["O", 0.9798, 0.2811, 0.7783], ["O", 0.6688, 0.2029, 0.9233], ["O", 0.4772, 0.5673, 0.8558], ["O", 0.3522, 0.1953, 0.5736], ["O", 0.383, 0.2086, 0.6899], ["N", 0.698, 0.2039, 0.6119], ["Si", 0.9435, 0.387, 0.7646], ["O", 0.4021, 0.4259, 0.6641], ["Ba", 0.444, 0.8618, 0.8041], ["O", 0.6806, 0.741, 0.6981], ["Ba", 0.5086, 0.6982, 0.6568], ["O", 0.9498, 0.9448, 0.6421], ["N", 0.0552, 0.938, 0.9014], ["O", 0.9827, 0.5216, 0.7823], ["O", 0.3506, 0.5366, 0.9229], ["Ba", 0.2459, 0.3726, 0.7736], ["Ba", 0.3321, 0.947, 0.6747], ["O", 0.6241, 0.4862, 0.8105], ["Ba", 0.0708, 0.128, 0.9357], ["O", 0.315, 0.6617, 0.8363], ["Ba", 0.6893, 0.2372, 0.6582], ["N", 0.7989, 0.9515, 0.9042], ["Si", 0.0082, 0.368, 0.9523], ["Ba", 0.0257, 0.4435, 0.8293], ["N", 0.5407, 0.0187, 0.5718], ["Ba", 0.8233, 0.1921, 0.8913], ["O", 0.6544, 0.6948, 0.6121], ["O", 0.3391, 0.8536, 0.8937], ["O", 0.1132, 0.8663, 0.7027], ["Ba", 0.3798, 0.2311, 0.8368], ["O", 0.3455, 0.6583, 0.9647], ["O", 0.0148, 0.4512, 0.7356], ["Ba", 0.7221, 0.5462, 0.8626], ["Ba", 0.1604, 0.1021, 0.7207], ["Ba", 0.7458, 0.0043, 0.7023], ["N", 0.2305, 0.3751, 0.8323], ["Ba", 0.9747, 0.4043, 0.6042], ["O", 0.2762, 0.905, 0.7756], ["Ba", 0.7928, 0.9978, 0.6059], ["O", 0.7637, 0.2919, 0.8481], ["O", 0.0094, 0.5106, 0.9634], ["N", 0.1637, 0.3765, 0.9632], ["O", 0.186, 0.8171, 0.5721], ["O", 0.9957, 0.1173, 0.6824], ["Ba", 0.3693, 0.0251, 0.6028], ["N", 0.468, 0.4906, 0.9639], ["Ba", 0.5596, 0.2769, 0.7757], ["Ba", 0.5385, 0.8159, 0.8745], ["O", 0.2769, 0.1509, 0.7726], ["O", 0.7886, 0.6381, 0.9658], ["Ba", 0.3647, 0.7144, 0.5859], ["O", 0.6588, 0.2998, 0.9666], ["Si", 0.686, 0.1774, 0.9535], ["O", 0.1422, 0.9714, 0.8119], ["O", 0.2583, 0.3703, 0.7245], ["O", 0.8271, 0.2934, 0.7014], ["Ba", 0.8783, 0.9794, 0.8229], ["O", 0.0081, 0.025, 0.5749], ["N", 0.8575, 0.2165, 0.9623], ["O", 0.2455, 0.6707, 0.6728], ["O", 0.6607, 0.8181, 0.5692], ["O", 0.0081, 0.2085, 0.6336], ["N", 0.8275, 0.5439, 0.7192], ["Si", 0.8484, 0.4067, 0.723], ["Si", 0.3618, 0.5417, 0.8333], ["Ba", 0.2095, 0.6546, 0.9216], ["O", 0.2039, 0.1601, 0.6512], ["Ba", 0.1281, 0.7292, 0.7381], ["O", 0.6908, 0.3196, 0.5678], ["Ba", 0.7917, 0.7349, 0.7418], ["O", 0.2307, 0.583, 0.6255], ["N", 0.5654, 0.012, 0.9626], ["Ba", 0.6709, 0.8363, 0.9466], ["Si", 0.3352, 0.5082, 0.954], ["O", 0.9283, 0.9468, 0.9661], ["O", 0.5816, 0.9705, 0.6708], ["Si", 0.8797, 0.8625, 0.8932], ["O", 0.7833, 0.3164, 0.7516], ["Ba", 0.0011, 0.7859, 0.9445], ["Ba", 0.9115, 0.7225, 0.6747], ["Si", 0.3651, 0.2642, 0.6618], ["Ba", 0.3936, 0.0726, 0.9195], ["N", 0.1603, 0.4896, 0.5598], ["Ba", 0.1508, 0.8585, 0.8627], ["O", 0.266, 0.0941, 0.962], ["Si", 0.0328, 0.1047, 0.6524], ["O", 0.8322, 0.1873, 0.5693], ["N", 0.4877, 0.5313, 0.5723], ["O", 0.0437, 0.9006, 0.7637], ["N", 0.53, 0.1354, 0.8154], ["N", 0.6764, 0.0103, 0.8396], ["O", 0.7967, 0.6973, 0.9063], ["Ba", 0.9293, 0.6928, 0.8042], ["O", 0.5535, 0.5281, 0.7644], ["Ba", 0.5851, 0.3959, 0.6019], ["Ba", 0.1182, 0.4004, 0.6893], ["Si", 0.1653, 0.651, 0.6452], ["O", 0.4504, 0.5923, 0.8045], ["O", 0.9745, 0.6275, 0.8459]]}, "structure_after_r2scan": {"lattice_angstrom": [[9.567, 5.524, 0.0], [-9.567, 5.524, 0.0], [0.0, 0.0, 52.456]], "sites_fractional": [["Ga", 0.0189, 0.5004, 0.5351], ["Ga", 0.173, 0.8363, 0.5367], ["Ga", 0.0033, 0.0075, 0.5393], ["Ga", 0.1639, 0.3515, 0.5334], ["Ga", 0.3142, 0.6449, 0.5308], ["Ga", 0.3403, 0.1753, 0.5377], ["Ga", 0.4995, 0.5028, 0.5365], ["Ga", 0.6639, 0.8328, 0.5334], ["Ga", 0.5021, 0.002, 0.5368], ["Ga", 0.6736, 0.3337, 0.5329], ["Ga", 0.8307, 0.6677, 0.5352], ["Ga", 0.8323, 0.1655, 0.5331], ["N", 0.1653, 0.6731, 0.5205], ["N", 0.3358, 0.0064, 0.524], ["N", 0.1692, 0.1765, 0.5256], ["N", 0.3389, 0.4962, 0.5198], ["N", 0.49, 0.8253, 0.5239], ["N", 0.5067, 0.3389, 0.5235], ["N", 0.6671, 0.6671, 0.522], ["N", 0.8345, 0.9986, 0.5234], ["N", 0.6659, 0.1639, 0.5211], ["N", 0.8447, 0.5059, 0.5244], ["N", 0.0022, 0.838, 0.5256], ["N", 0.9922, 0.3284, 0.52], ["Ga", 0.1657, 0.6681, 0.4843], ["Ga", 0.334, 0.0013, 0.4866], ["Ga", 0.1671, 0.168, 0.487], ["Ga", 0.3348, 0.499, 0.4838], ["Ga", 0.4985, 0.8331, 0.4859], ["Ga", 0.4999, 0.334, 0.4861], ["Ga", 0.6661, 0.6658, 0.4853], ["Ga", 0.8347, 0.0001, 0.4858], ["Ga", 0.6662, 0.1658, 0.4848], ["Ga", 0.836, 0.5016, 0.4861], ["Ga", 0.0007, 0.8346, 0.4869], ["Ga", 0.9988, 0.3327, 0.4841], ["N", 0.0, 0.5, 0.4732], ["N", 0.1667, 0.8333, 0.4732], ["N", 0.0, 0.0, 0.4732], ["N", 0.1667, 0.3333, 0.4732], ["N", 0.3333, 0.6667, 0.4732], ["N", 0.3333, 0.1667, 0.4732], ["N", 0.5, 0.5, 0.4732], ["N", 0.6667, 0.8333, 0.4732], ["N", 0.5, 0.0, 0.4732], ["N", 0.6667, 0.3333, 0.4732], ["N", 0.8333, 0.6667, 0.4732], ["N", 0.8333, 0.1667, 0.4732], ["Ga", 0.0, 0.5, 0.4359], ["Ga", 0.1667, 0.8333, 0.4359], ["Ga", 0.0, 0.0, 0.4359], ["Ga", 0.1667, 0.3333, 0.4359], ["Ga", 0.3333, 0.6667, 0.4359], ["Ga", 0.3333, 0.1667, 0.4359], ["Ga", 0.5, 0.5, 0.4359], ["Ga", 0.6667, 0.8333, 0.4359], ["Ga", 0.5, 0.0, 0.4359], ["Ga", 0.6667, 0.3333, 0.4359], ["Ga", 0.8333, 0.6667, 0.4359], ["Ga", 0.8333, 0.1667, 0.4359], ["N", 0.1667, 0.6667, 0.4237], ["N", 0.3333, 1.0, 0.4237], ["N", 0.1667, 0.1667, 0.4237], ["N", 0.3333, 0.5, 0.4237], ["N", 0.5, 0.8333, 0.4237], ["N", 0.5, 0.3333, 0.4237], ["N", 0.6667, 0.6667, 0.4237], ["N", 0.8333, 1.0, 0.4237], ["N", 0.6667, 0.1667, 0.4237], ["N", 0.8333, 0.5, 0.4237], ["N", 0.0, 0.8333, 0.4237], ["N", 1.0, 0.3333, 0.4237], ["Ga", 0.1667, 0.6667, 0.3863], ["Ga", 0.3333, 1.0, 0.3863], ["Ga", 0.1667, 0.1667, 0.3863], ["Ga", 0.3333, 0.5, 0.3863], ["Ga", 0.5, 0.8333, 0.3863], ["Ga", 0.5, 0.3333, 0.3863], ["Ga", 0.6667, 0.6667, 0.3863], ["Ga", 0.8333, 1.0, 0.3863], ["Ga", 0.6667, 0.1667, 0.3863], ["Ga", 0.8333, 0.5, 0.3863], ["Ga", 0.0, 0.8333, 0.3863], ["Ga", 1.0, 0.3333, 0.3863], ["N", 0.0, 0.5, 0.3741], ["N", 0.1667, 0.8333, 0.3741], ["N", 0.0, 0.0, 0.3741], ["N", 0.1667, 0.3333, 0.3741], ["N", 0.3333, 0.6667, 0.3741], ["N", 0.3333, 0.1667, 0.3741], ["N", 0.5, 0.5, 0.3741], ["N", 0.6667, 0.8333, 0.3741], ["N", 0.5, 0.0, 0.3741], ["N", 0.6667, 0.3333, 0.3741], ["N", 0.8333, 0.6667, 0.3741], ["N", 0.8333, 0.1667, 0.3741], ["Ga", 0.0, 0.5, 0.3368], ["Ga", 0.1667, 0.8333, 0.3368], ["Ga", 0.0, 0.0, 0.3368], ["Ga", 0.1667, 0.3333, 0.3368], ["Ga", 0.3333, 0.6667, 0.3368], ["Ga", 0.3333, 0.1667, 0.3368], ["Ga", 0.5, 0.5, 0.3368], ["Ga", 0.6667, 0.8333, 0.3368], ["Ga", 0.5, 0.0, 0.3368], ["Ga", 0.6667, 0.3333, 0.3368], ["Ga", 0.8333, 0.6667, 0.3368], ["Ga", 0.8333, 0.1667, 0.3368], ["N", 0.1667, 0.6667, 0.3246], ["N", 0.3333, 1.0, 0.3246], ["N", 0.1667, 0.1667, 0.3246], ["N", 0.3333, 0.5, 0.3246], ["N", 0.5, 0.8333, 0.3246], ["N", 0.5, 0.3333, 0.3246], ["N", 0.6667, 0.6667, 0.3246], ["N", 0.8333, 1.0, 0.3246], ["N", 0.6667, 0.1667, 0.3246], ["N", 0.8333, 0.5, 0.3246], ["N", 0.0, 0.8333, 0.3246], ["N", 1.0, 0.3333, 0.3246], ["H", 0.3333, 1.0, 0.3052], ["H", 0.1667, 0.1667, 0.3052], ["H", 0.3333, 0.5, 0.3052], ["H", 0.5, 0.8333, 0.3052], ["H", 0.6667, 0.6667, 0.3052], ["H", 0.6667, 0.1667, 0.3052], ["H", 0.8333, 0.5, 0.3052], ["H", 0.0, 0.8333, 0.3052], ["H", 1.0, 0.3333, 0.3052], ["Ga", 0.9973, 0.498, 0.9992], ["Ga", 0.1715, 0.8367, 0.0082], ["Ga", 0.9968, 0.0001, 0.9988], ["Ga", 0.167, 0.3349, 0.999], ["Ga", 0.3338, 0.6622, 0.9992], ["Ga", 0.3262, 0.1568, 0.9949], ["Ga", 0.493, 0.4932, 0.9981], ["Ga", 0.6639, 0.8314, 0.0082], ["Ga", 0.5116, 0.0027, 0.996], ["Ga", 0.6637, 0.3281, 0.0012], ["Ga", 0.8257, 0.6615, 0.9994], ["Ga", 0.8361, 0.172, 0.9986], ["N", 0.1666, 0.6645, 0.0117], ["N", 0.3422, 0.0017, 0.0116], ["N", 0.1652, 0.1652, 0.0108], ["N", 0.3314, 0.4986, 0.013], ["N", 0.4953, 0.831, 0.0122], ["N", 0.4935, 0.3258, 0.0109], ["N", 0.6623, 0.662, 0.0129], ["N", 0.8319, 0.0023, 0.0124], ["N", 0.6698, 0.1655, 0.0131], ["N", 0.8327, 0.4993, 0.012], ["N", 0.9983, 0.8318, 0.0122], ["N", 0.0013, 0.3352, 0.0125], ["Ga", 0.1664, 0.6635, 0.0498], ["Ga", 0.3387, 0.0049, 0.0492], ["Ga", 0.1679, 0.1677, 0.0482], ["Ga", 0.333, 0.4991, 0.0493], ["Ga", 0.4967, 0.8338, 0.0497], ["Ga", 0.4981, 0.3316, 0.0483], ["Ga", 0.6653, 0.6631, 0.0502], ["Ga", 0.8356, 0.0036, 0.05], ["Ga", 0.6675, 0.1664, 0.0493], ["Ga", 0.8332, 0.4992, 0.0491], ["Ga", 0.9973, 0.8333, 0.0499], ["Ga", 0.0005, 0.3333, 0.0491], ["N", 0.0, 0.5, 0.0617], ["N", 0.1667, 0.8333, 0.0617], ["N", 0.0, 0.0, 0.0617], ["N", 0.1667, 0.3333, 0.0617], ["N", 0.3333, 0.6667, 0.0617], ["N", 0.3333, 0.1667, 0.0617], ["N", 0.5, 0.5, 0.0617], ["N", 0.6667, 0.8333, 0.0617], ["N", 0.5, 0.0, 0.0617], ["N", 0.6667, 0.3333, 0.0617], ["N", 0.8333, 0.6667, 0.0617], ["N", 0.8333, 0.1667, 0.0617], ["Ga", 0.0, 0.5, 0.099], ["Ga", 0.1667, 0.8333, 0.099], ["Ga", 0.0, 0.0, 0.099], ["Ga", 0.1667, 0.3333, 0.099], ["Ga", 0.3333, 0.6667, 0.099], ["Ga", 0.3333, 0.1667, 0.099], ["Ga", 0.5, 0.5, 0.099], ["Ga", 0.6667, 0.8333, 0.099], ["Ga", 0.5, 0.0, 0.099], ["Ga", 0.6667, 0.3333, 0.099], ["Ga", 0.8333, 0.6667, 0.099], ["Ga", 0.8333, 0.1667, 0.099], ["N", 0.1667, 0.6667, 0.1112], ["N", 0.3333, 1.0, 0.1112], ["N", 0.1667, 0.1667, 0.1112], ["N", 0.3333, 0.5, 0.1112], ["N", 0.5, 0.8333, 0.1112], ["N", 0.5, 0.3333, 0.1112], ["N", 0.6667, 0.6667, 0.1112], ["N", 0.8333, 1.0, 0.1112], ["N", 0.6667, 0.1667, 0.1112], ["N", 0.8333, 0.5, 0.1112], ["N", 0.0, 0.8333, 0.1112], ["N", 1.0, 0.3333, 0.1112], ["Ga", 0.1667, 0.6667, 0.1485], ["Ga", 0.3333, 1.0, 0.1485], ["Ga", 0.1667, 0.1667, 0.1485], ["Ga", 0.3333, 0.5, 0.1485], ["Ga", 0.5, 0.8333, 0.1485], ["Ga", 0.5, 0.3333, 0.1485], ["Ga", 0.6667, 0.6667, 0.1485], ["Ga", 0.8333, 1.0, 0.1485], ["Ga", 0.6667, 0.1667, 0.1485], ["Ga", 0.8333, 0.5, 0.1485], ["Ga", 0.0, 0.8333, 0.1485], ["Ga", 1.0, 0.3333, 0.1485], ["N", 0.0, 0.5, 0.1607], ["N", 0.1667, 0.8333, 0.1607], ["N", 0.0, 0.0, 0.1607], ["N", 0.1667, 0.3333, 0.1607], ["N", 0.3333, 0.6667, 0.1607], ["N", 0.3333, 0.1667, 0.1607], ["N", 0.5, 0.5, 0.1607], ["N", 0.6667, 0.8333, 0.1607], ["N", 0.5, 0.0, 0.1607], ["N", 0.6667, 0.3333, 0.1607], ["N", 0.8333, 0.6667, 0.1607], ["N", 0.8333, 0.1667, 0.1607], ["Ga", 0.0, 0.5, 0.198], ["Ga", 0.1667, 0.8333, 0.198], ["Ga", 0.0, 0.0, 0.198], ["Ga", 0.1667, 0.3333, 0.198], ["Ga", 0.3333, 0.6667, 0.198], ["Ga", 0.3333, 0.1667, 0.198], ["Ga", 0.5, 0.5, 0.198], ["Ga", 0.6667, 0.8333, 0.198], ["Ga", 0.5, 0.0, 0.198], ["Ga", 0.6667, 0.3333, 0.198], ["Ga", 0.8333, 0.6667, 0.198], ["Ga", 0.8333, 0.1667, 0.198], ["N", 0.1667, 0.6667, 0.2102], ["N", 0.3333, 1.0, 0.2102], ["N", 0.1667, 0.1667, 0.2102], ["N", 0.3333, 0.5, 0.2102], ["N", 0.5, 0.8333, 0.2102], ["N", 0.5, 0.3333, 0.2102], ["N", 0.6667, 0.6667, 0.2102], ["N", 0.8333, 1.0, 0.2102], ["N", 0.6667, 0.1667, 0.2102], ["N", 0.8333, 0.5, 0.2102], ["N", 0.0, 0.8333, 0.2102], ["N", 1.0, 0.3333, 0.2102], ["H", 0.3333, 1.0, 0.2297], ["H", 0.1667, 0.1667, 0.2297], ["H", 0.3333, 0.5, 0.2297], ["H", 0.5, 0.8333, 0.2297], ["H", 0.6667, 0.6667, 0.2297], ["H", 0.6667, 0.1667, 0.2297], ["H", 0.8333, 0.5, 0.2297], ["H", 0.0, 0.8333, 0.2297], ["H", 1.0, 0.3333, 0.2297], ["Ba", 0.008, 0.8167, 0.599], ["Si", 0.6871, 0.1725, 0.5801], ["Si", 0.62, 0.6113, 0.7914], ["O", 0.484, 0.2571, 0.6399], ["Ba", 0.6567, 0.4835, 0.9348], ["O", 0.2349, 0.8092, 0.6314], ["Si", 0.678, 0.1553, 0.834], ["Ba", 0.2927, 0.3737, 0.8822], ["Ba", 0.5279, 0.4629, 0.7111], ["Si", 0.217, 0.9913, 0.7793], ["O", 0.3288, 0.1743, 0.8814], ["O", 0.0069, 0.5666, 0.6424], ["Si", 0.6443, 0.6743, 0.5807], ["O", 0.7845, 0.6599, 0.5715], ["O", 0.0229, 0.3647, 0.921], ["O", 0.7463, 0.7737, 0.7901], ["Ba", 0.2274, 0.2974, 0.5925], ["O", 0.8849, 0.8387, 0.8611], ["O", 0.0079, 0.2993, 0.7777], ["O", 0.6759, 0.2124, 0.9232], ["O", 0.4961, 0.5544, 0.8529], ["O", 0.359, 0.2007, 0.5728], ["O", 0.4019, 0.2059, 0.6877], ["N", 0.7079, 0.2036, 0.6117], ["Si", 0.9607, 0.3924, 0.7625], ["O", 0.4005, 0.4212, 0.6644], ["Ba", 0.4649, 0.8697, 0.8054], ["O", 0.6977, 0.7388, 0.6967], ["Ba", 0.5167, 0.6951, 0.6559], ["O", 0.9664, 0.941, 0.6408], ["N", 0.0182, 0.8468, 0.9073], ["O", 0.9833, 0.5264, 0.7788], ["O", 0.341, 0.5209, 0.922], ["Ba", 0.2706, 0.3735, 0.7727], ["Ba", 0.3431, 0.9416, 0.6737], ["O", 0.6677, 0.5185, 0.8082], ["Ba", 0.0935, 0.1284, 0.9309], ["O", 0.339, 0.6595, 0.8363], ["Ba", 0.6953, 0.2346, 0.6582], ["N", 0.8406, 0.9722, 0.904], ["Si", 0.0111, 0.3586, 0.9522], ["Ba", 0.0489, 0.4542, 0.8264], ["N", 0.5417, 0.021, 0.5718], ["Ba", 0.8269, 0.1894, 0.891], ["O", 0.6595, 0.6969, 0.6119], ["O", 0.3578, 0.846, 0.8948], ["O", 0.1247, 0.861, 0.7017], ["Ba", 0.3693, 0.2083, 0.8325], ["O", 0.3377, 0.6489, 0.9639], ["O", 0.033, 0.4553, 0.7334], ["Ba", 0.7478, 0.5545, 0.8587], ["Ba", 0.1817, 0.102, 0.7199], ["Ba", 0.7681, 0.0027, 0.6993], ["N", 0.2492, 0.3753, 0.828], ["Ba", 0.9826, 0.3988, 0.6038], ["O", 0.2971, 0.9012, 0.7745], ["Ba", 0.8066, 0.9974, 0.6057], ["O", 0.7902, 0.3017, 0.8474], ["O", 0.0128, 0.502, 0.9633], ["N", 0.1649, 0.3639, 0.9629], ["O", 0.193, 0.8187, 0.5712], ["O", 0.0221, 0.116, 0.681], ["Ba", 0.3788, 0.0411, 0.6033], ["N", 0.4728, 0.4919, 0.9633], ["Ba", 0.6008, 0.3028, 0.7761], ["Ba", 0.5545, 0.7989, 0.8756], ["O", 0.3132, 0.156, 0.7706], ["O", 0.8127, 0.6641, 0.9651], ["Ba", 0.3693, 0.7285, 0.5866], ["O", 0.6673, 0.3078, 0.9666], ["Si", 0.6898, 0.1825, 0.9535], ["O", 0.1661, 0.9806, 0.8092], ["O", 0.2778, 0.367, 0.7236], ["O", 0.8527, 0.2886, 0.6989], ["Ba", 0.8941, 0.9896, 0.8243], ["O", 0.0128, 0.0223, 0.5746], ["N", 0.8574, 0.2117, 0.9622], ["O", 0.2476, 0.6661, 0.6714], ["O", 0.6622, 0.8198, 0.5691], ["O", 0.0261, 0.2061, 0.6327], ["N", 0.8317, 0.5293, 0.7158], ["Si", 0.8649, 0.4001, 0.7202], ["Si", 0.3832, 0.5397, 0.8308], ["Ba", 0.2003, 0.6428, 0.9198], ["O", 0.2234, 0.1539, 0.6485], ["Ba", 0.15, 0.7302, 0.7373], ["O", 0.7012, 0.3195, 0.5674], ["Ba", 0.819, 0.7364, 0.7397], ["O", 0.2392, 0.5707, 0.6248], ["N", 0.5656, 0.0177, 0.9621], ["Ba", 0.7059, 0.8554, 0.9456], ["Si", 0.3346, 0.502, 0.9532], ["O", 0.9551, 0.9697, 0.9653], ["O", 0.5916, 0.9642, 0.6691], ["Si", 0.8722, 0.8419, 0.8938], ["O", 0.8017, 0.3071, 0.7487], ["Ba", 0.0563, 0.8127, 0.9519], ["Ba", 0.9223, 0.7152, 0.6738], ["Si", 0.3793, 0.2659, 0.6606], ["Ba", 0.4073, 0.063, 0.9204], ["N", 0.1645, 0.4929, 0.5594], ["Ba", 0.1614, 0.8701, 0.8669], ["O", 0.2752, 0.088, 0.9624], ["Si", 0.0528, 0.1011, 0.6509], ["O", 0.8351, 0.1815, 0.5688], ["N", 0.4921, 0.5315, 0.5723], ["O", 0.075, 0.9102, 0.7608], ["N", 0.5573, 0.1485, 0.8146], ["N", 0.6904, 0.0147, 0.8411], ["O", 0.7229, 0.6874, 0.8995], ["Ba", 0.9572, 0.7135, 0.8028], ["O", 0.5819, 0.543, 0.7625], ["Ba", 0.6109, 0.409, 0.6012], ["Ba", 0.1411, 0.3975, 0.688], ["Si", 0.1792, 0.6506, 0.6428], ["O", 0.4742, 0.6011, 0.8024], ["O", 0.0022, 0.6411, 0.8434]]}, "definitions": "The barrier for holes is the channel's valence edge less the insulator's, and that for electrons is the insulator's conduction edge less the channel's. By our own rule, the glass's valence edge passes over one filled level for every 20 anions, which in oxides usually puts it 0.2 to 0.7 eV under the highest, and with nitrogen can put it further. Its conduction edge passes over up to as many empty levels that are spread over fewer than ten atoms.", "run_times": ["r²SCAN and HSE06 on the channel's crystal (4 atoms): 11 s on 16 vCPUs (Intel Xeon).", "melt, quench and vibrations of the glass with PET-MAD, 6 runs (94 atoms): 1,918 to 2,191 s each on 4 vCPUs (AMD EPYC).", "r²SCAN relaxation of the glass in the DFT code, 6 runs (94 atoms): 501 to 1,686 s each on 16 vCPUs (AMD EPYC, Intel Xeon).", "levels of the glass in the DFT code, once with HSE06 and twice with dielectric-dependent PBE0, 6 runs (94 atoms): 224 to 385 s each on 16 vCPUs (AMD EPYC, Intel Xeon).", "melt and quench of the insulator on the channel with PET-MAD, 10 runs (285 atoms): 849 to 1,461 s each on 16 vCPUs (AMD EPYC, Intel Xeon).", "r²SCAN relaxation of the stack in the DFT code, 10 runs (375 atoms): 665 to 3,105 s each on 16 vCPUs (AMD EPYC, Intel Xeon)."]}